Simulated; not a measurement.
{"formula": "Na3PS4", "space_group": "P-42_1c", "property": "the optical frequencies, with the atoms that move in each", "method": {"name": "lattice dynamics at Γ, starting from the crystal as relaxed in vdW-DF2", "program": "VASP 6.6.1", "run_in": "vdW-DF2", "as_run": ["VASP calculated the vibrations at Γ from displacements in vdW-DF2, for the relaxed crystal."], "in_general": "The harmonic frequencies at the zone centre of the primitive cell are calculated in the ground state's own method and magnetic order, for a metal or an insulator. They leave out the longitudinal shift, anharmonicity and the rest of the zone, so they can't show that a crystal is stable. Against 15 or more crystals' measurements, r²SCAN's and HSE06's highest frequency was typically 2 or 3% off, more if soft. Our DFT code gives the force constants, or VASP the forces on displaced atoms, from which our own scripts take them. The scripts impose the crystal's symmetry and the acoustic sum rule, and find the modes."}, "notes": ["VASP calculated the vibrations at Γ from displacements in vdW-DF2, for the relaxed crystal."], "structure": {"cell": {"a": 7.064, "c": 7.22}, "sites": [["Na", "2a", 0, 0, 0], ["Na", "4d", 0, 0.5, 0.0892], ["P", "2b", 0, 0, 0.5], ["S", "8e", 0.1521, 0.1914, 0.3338]], "relaxed_in": "vdW-DF2", "starting_structure": "a measured one from the Crystallography Open Database"}, "values": {"lowest_optical_vibration_at_Γ_in_cm⁻¹": 26, "highest_vibration_at_Γ_without_the_longitudinal_shift_in_cm⁻¹": 499}, "notes_on_the_results": {"notes": ["Optical vibrations at Γ in cm⁻¹, each with the element that has the largest share of its kinetic energy: 26 (×2, 66% Na), 66 (×2, 78% Na), 69 (95% Na), 76 (83% Na), 92 (×2, 67% S), 96 (54% S), 106 (×2, 60% S), 112 (×2, 61% S), 122 (59% S), 127 (96% S), 140 (×2, 85% Na), 144 (92% Na), 146 (×2, 86% Na), 157 (57% Na), 158 (84% Na), 164 (77% Na), 185 (×2, 75% Na), 189 (×2, 72% Na), 195 (99% S), 199 (98% S), 215 (100% S), 216 (97% S), 250 (90% S), 254 (84% S), 264 (×2, 88% S), 266 (×2, 83% S), 363 (100% S), 364 (100% S), 465 (64% P), 465 (×2, 64% P), 497 (67% P), 499 (×2, 67% P). In a polar crystal these are the transverse frequencies.", "Each element's frequency in cm⁻¹, if one of its atoms moved in every primitive cell, all in step, with the other atoms held, as a root mean square over sites and directions: Na 134, P 402 and S 240. The root mean square of all the frequencies at Γ, with the three acoustic ones as zero, is 236 cm⁻¹."]}, "run_times": {"this_calculation": ["VASP, vdW-DF2 forces in one displaced cell for Γ phonons, 13 runs (16 atoms, 48 k-points): 1.7 to 4.3 min each on 16 vCPUs, summing to 35 min."]}}